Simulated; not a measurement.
{"formula": "CuZn2InSe4", "space_group": "I-42m", "property": "point defect", "of": {"defect": "In on Zn's site"}, "method": {"name": "r²SCAN supercell at one k-point, searched from several starting structures in PBEsol, corrected for its size, and set against HSE06's band edges", "program": "VASP 6.6.1, with our DFT code for the band edges and the permittivity, and pydefect 0.10.1 for the correction", "known_error": "This sort of defect wasn't checked systematically, but donors' levels deeper than 0.1 eV were 0.4 eV from measured ones on average, and anion vacancies' 0.6 eV; formation energies were 0.5 eV off for Schottky and Frenkel pairs, nearly all in halides, and a like calculation of neutral oxygen vacancies was 0.8 eV off."}, "notes": ["Charges from +1 to −3 were calculated, in a supercell of 48 atoms whose images lie 10.7 Å apart. There, at one mean-value k-point, away from Γ, VASP relaxed 18 defect structures with PBEsol, and then, with r²SCAN, the best at each charge that the defect held. A relaxation stops, often at its first step in the second functional, once it is predicted to gain under 4 meV more in the first or 8 meV in the second, and that gain is counted. One that runs out of steps may have up to 50 meV left. The size correction (after Kumagai and Oba) uses a static permittivity of 11.0 to 11.2 by axis.", "Only the nearest neighbours are listed, so longer bonds may be left out.", "The remaining notes are on the crystal's structure and ground state.", "r²SCAN puts Cu's and Ag's filled d levels too high, so such a compound's gap is typically 0.6 to 1.1 eV too narrow, and can close."], "caution": "Some of these results are doubtful; see the notes after them.", "structure": {"cell": {"a": 5.735, "c": 11.497}, "sites": [["Cu", "2a", 0, 0, 0], ["Zn", "4d", 0, 0.5, 0.25], ["In", "2b", 0, 0, 0.5], ["Se", "8i", 0.2356, 0.2356, 0.1284]], "relaxed_in": "r²SCAN", "starting_structure": "a calculated one from the Materials Project"}, "values": {"host_band_gap_eV": 1.43, "stable_charges": [1, 0], "transition_levels": [{"charges": "+1/0", "above_valence_band_eV": 1.42, "below_conduction_band_eV": 0.01, "kind": "shallow donor"}], "formation_energy_with_fermi_level_at_valence_band_top_eV": {"+1": -0.69, "0": 0.73}, "formation_energy_with_fermi_level_in_mid_gap_eV": 0.02, "growth_for_these_energies": {"favours_the_defect": "most", "chemical_potentials_from_elements_at_0_K_eV": {"In": -0.49, "Zn": -0.83}, "in_equilibrium_with": ["the phases into which the crystal would decompose, in its place", "elemental Cu", "solid ZnIn₂Se₄ from the Materials Project"]}, "opposite_growth": {"chemical_potentials_from_elements_at_0_K_eV": {"In": -1.37, "Zn": -1.29}, "in_equilibrium_with": ["the phases into which the crystal would decompose, in its place", "solid ZnSe from the Materials Project", "solid Cu₂InSe₃ from OQMD"], "adds_to_formation_energy_eV": 0.41}}, "ground_state": {"method": "r²SCAN", "program": "our DFT code", "energy_above_hull_meV_per_atom": 5, "magnetic_order": "none"}, "notes_on_the_results": {"notes": ["Aligned by the mean electrostatic potential, HSE06's valence-band top lies 0.54 eV below r²SCAN's, and its conduction-band bottom 0.18 eV above r²SCAN's, whose gap is 0.71 eV with the supercell's settings. Unless it is said below, a deep level stays put while those edges move, so its depth changes by that edge's shift.", "The level (+1/0) is shallow: no deeper state of its electron was found by a search that began in PBEsol, and a hydrogen-like model with a calculated band mass of 0.11 free-electron masses binds it by roughly 0.012 eV.", "At a charge of +1, it has 4 Se at 2.59 Å, where Zn had 4 Se at 2.47 Å.", "These energies put the crystal 5 meV per atom above its competing phases of other formulas, which is within the functional's error, so it is taken as level with them, which narrows the chemical potentials' range or fixes them.", "With the Fermi level at the valence-band top, the formation energy is 3.10 eV at a charge of −1, 5.36 eV at −2 and 7.79 eV at −3. By these runs those charges are never stable, and in a larger cell the defect may not keep them.", "With the Fermi level less than 0.69 eV above the valence-band top its energy is below zero, so it would form until it had pushed the Fermi level back."]}, "run_times": {"this_property": ["Our DFT code, r²SCAN single point (8 atoms, 75 k-points): 10 s on 4 vCPUs (AMD EPYC).", "Our DFT code, HSE06 single point (8 atoms, 75 k-points): 33 s on 16 vCPUs (AMD EPYC).", "Our DFT code, r²SCAN single point with band energies (8 atoms, 5×5×5 k-mesh, bands at 4 k-points): 12 s on 4 vCPUs (AMD EPYC).", "Our DFT code, r²SCAN DFPT Γ-point phonons, permittivity and Born charges with their ground state (8 atoms, 200 k-points, further k-points of its own for the field's response): 70 s on 16 vCPUs (AMD EPYC).", "pydefect, finite-size charge corrections, 24 runs: 2 to 3 s each on 4 vCPUs, summing to 52 s.", "Its runs, timed or not, include those on the perfect crystal, and any on an element, but not those behind its hull of competing phases."]}}